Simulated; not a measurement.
{"formula": "La6Pt2C", "space_group": "P2_1/c", "property": "relaxed structure and formation energy", "method": {"name": "r²SCAN", "program": "dft", "known_error": "On alloys and other crystals with few anions or none in our tests, it missed measured formation enthalpies by 0.05 eV per atom and volumes by 1.5% on average. Its competing phases and elements may have used any of our builds. Put on one zero, their energies agreed within 0.13 meV per atom in nine of ten, but about one magnetic run in fifty ended in another state."}, "notes": ["A learned potential took the relaxation's first steps, and DFT finished it. No distortion of lower symmetry was looked for, except any that an order of spins or orbitals brings, so the crystal may be unstable against one.", "The values with spin–orbit coupling rest on a further run, with no atom moved and the spins started along c. All the others leave it out.", "The hull is built from a list of measured and predicted phases of these elements, in the same method. Most of those were relaxed by a learned potential and then loosely by DFT, which in a few left the potential's cell as it was.", "In our tests the cohesive energies of 22 transition metals missed by 0.4 eV per atom on average, and a compound carries its elements' errors in proportion.", "The states at the Fermi level are averaged over about 0.1 eV.", "A label such as La1 counts that element's sites, in the structure's order.", "The formation energy is relative to double hcp La, fcc Pt and graphite.", "Our list of phases has no other structure of this formula, so none was compared."], "caution": "Some of these results are doubtful; see the notes after them.", "values": {"formation_energy_eV_per_atom": -0.668, "energy_above_hull_meV_per_atom": 24, "cohesive_energy_eV_per_atom": 5.4, "band_gap_eV": 0.0, "states_at_fermi_level_per_eV_per_atom": 0.97, "unenhanced_sommerfeld_coefficient_mJ_per_K2_per_mol_of_atoms": 2.27, "density_g_per_cm3": 7.85, "volume_Å3_per_atom": 29.06, "magnetic_order": "ferromagnetic", "kind_of_order_is_decided_in_this_method": false, "net_moment_μB_per_formula_unit": 0.47, "formation_energy_with_spin_orbit_eV_per_atom": -0.66, "band_gap_with_spin_orbit_eV": 0.0, "states_at_fermi_level_with_spin_orbit_per_eV_per_atom": 0.96, "dimensions_of_bonding": 3, "is_polar": false, "nearest_neighbours_Å": {"La–C": 2.57, "La–Pt": 2.92}, "neighbours": {"La1": "1 C at 2.59 Å, 2 Pt at 2.92 and 3.10 Å and 10 La at 3.58 to 4.10 Å [1 more Pt at 4.09 Å]", "La2": "1 C at 2.68 Å, 3 Pt (1 at 3.06, 1 at 3.10 and 1 at 3.77 Å) and 10 La at 3.71 to 3.96 Å", "La3": "1 C at 2.57 Å, 3 Pt (1 at 2.94, 1 at 3.14 and 1 at 3.49 Å) and 9 La at 3.58 to 3.95 Å", "Pt": "8 La at 2.92 to 3.77 Å", "C": "6 La (2 at 2.57, 2 at 2.59 and 2 at 2.68 Å) [CLa₆ octahedron]"}, "lowest_mixture_of_other_formulas": [{"formula": "La7Pt3", "space_group": "P6_3mc", "share_of_atoms": 0.741, "formation_energy_eV_per_atom": -0.844, "structure_is_from": "the Materials Project"}, {"formula": "LaC", "space_group": "P-1", "share_of_atoms": 0.148, "formation_energy_eV_per_atom": -0.287, "structure_is_from": "Alexandria"}, {"formula": "La2C", "space_group": "R-3m", "share_of_atoms": 0.111, "formation_energy_eV_per_atom": -0.223, "structure_is_by_analogy": true}], "energy_above_that_mixture_meV_per_atom": 24}, "structure": {"cell": {"a": 6.863, "b": 7.413, "c": 12.157, "beta": 122.24}, "sites": [["La", "4e", 0.1113, 0.041, 0.2383], ["La", "4e", 0.233, 0.6881, 0.0628], ["La", "4e", 0.3694, 0.1734, 0.0607], ["Pt", "4e", 0.3123, 0.1032, 0.7612], ["C", "2a", 0, 0, 0]], "relaxed_in": "r²SCAN", "before_relaxation": {"source": "a calculated one from the Alexandria database", "space_group": "P2_1/c", "cell": {"a": 6.781, "b": 7.484, "c": 12.294, "beta": 122.97}, "sites": [["La", "4e", 0.1088, 0.0388, 0.2366], ["La", "4e", 0.23, 0.6925, 0.0601], ["La", "4e", 0.3762, 0.1702, 0.0626], ["Pt", "4e", 0.3042, 0.1045, 0.7493], ["C", "2a", 0, 0, 0]]}}, "notes_on_the_results": {"notes": ["Without a learned potential's first steps, DFT ends in a similar structure, which isn't clearly lower.", "The magnetic order is undecided, since the lowest states are too close to rank with confidence. DFT often gives a metal weak moments that the real one lacks, so this one's may not be real."]}, "run_times": {"relaxation_and_ground_state": ["The learned potential PET-MAD, first guess at the structure, which DFT may not use (18 atoms): 10 s on 4 vCPUs (Intel Xeon).", "r²SCAN single point, 2 runs (18 atoms, 24 k-points, spin-polarised): 3.0 to 5.9 min each on 4 vCPUs (Intel Xeon).", "r²SCAN single point, 33 runs (18 atoms): from 15 s (75 k-points, light settings) to 4.3 min (72 k-points, spin-polarised, light settings) on 16 vCPUs, summing to 44 min.", "r²SCAN relaxation, 3 runs (18 atoms): from 31 s (36 k-points, 5 steps) to 5.2 min (72 k-points, spin-polarised, 8 steps) on 16 vCPUs (Intel Xeon), summing to 6.7 min.", "r²SCAN single point with band energies (18 atoms, 180 k-points, bands at 160 k-points, spin-polarised): 5.9 min on 16 vCPUs (Intel Xeon).", "r²SCAN single point with density of states (18 atoms, 36 k-points, 288-point k-mesh for the density of states, spin-polarised): 53 s on 16 vCPUs (AMD EPYC).", "r²SCAN+SOC single point with density of states (18 atoms, 36 k-points, 288-point k-mesh for the density of states): 3.6 min on 16 vCPUs (AMD EPYC).", "Together these used 17 vCPU-hours."]}}